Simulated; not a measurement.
{"formula": "BaMnO3", "space_group": "P6_3/mmc", "property": "phonon spectrum", "method": {"name": "harmonic phonons by finite displacements in r²SCAN+U", "program": "The DFT code for the forces and phonopy 4.13 for the interpolation, with our own scripts for the force constants and sums", "known_error": "In our tests of r²SCAN on magnetic insulators, mostly with a U, the highest optical frequency at Γ, without any longitudinal shift, was typically 1% from the measured one and at worst 35% (17 crystals), and the entropy, which lacks the spins' part, up to 22% too low (4)."}, "notes": ["The force constants are from frozen waves at 4 distinct wavevectors, on a superlattice that is at least 11 Å across.", "The LO–TO splitting is from Born charges and ε∞ found by perturbation theory with PBEsol+U, on the crystal as relaxed in PBEsol+U, with a U of 3.9 eV on Mn, so the longitudinal modes and the highest frequency are less sure than the rest.", "The sums over the modes are given whether or not the crystal survives to each temperature, and leave out anharmonicity, thermal expansion and the spins' part.", "An instability between the calculated wavevectors could be missed, as could a weak one to a uniform strain.", "The Debye temperature is that of a Debye spectrum with the same mean frequency, and can lie far from the usual one, which rests on the sound waves.", "The dispersion's lines are in the reciprocal axes of the conventional cell, and run from Γ up to the wave that doubles the primitive cell. A point with * is interpolated, which is least sure for the lowest branches, and can make a real mode imaginary. At ζ = 0 the longitudinal modes have their shift for that direction. Only the lowest and the highest modes are listed, and … stands for the rest.", "The remaining notes are on the crystal's structure and ground state.", "In our tests on oxides, the gap in r²SCAN with a U missed measured ones by 0.5 eV on average, and was about as often too wide as too narrow.", "r²SCAN+U can choose the wrong magnetic order, or give one to a crystal that really has none."], "values": {"has_imaginary_modes": false, "highest_frequency_cm-1": 726, "optical_frequencies_at_gamma_cm-1": [32, 32, 53, 53, 53, 58, 74, 74, 74, 85, 97, 98, 98, 98, 101, 109, 113, 113, 115, 115, 120, 120, 146, 146, 147, 147, 151, 151, 157, 160, 160, 167, 181, 185, 185, 189, 196, 199, 199, 225, 245, 245, 249, 262, 262, 269, 272, 272, 288, 290, 294, 301, 301, 321, 332, 332, 333, 333, 353, 353, 355, 374, 384, 384, 395, 411, 411, 412, 415, 415, 419, 419, 424, 424, 425, 425, 427, 427, 434, 434, 434, 434, 434, 434, 434, 434, 437, 451, 514, 514, 514, 514, 545, 545, 546, 546, 558, 558, 562, 562, 576, 584, 586, 588, 588, 589, 592, 592, 618, 637, 652, 654, 667, 671, 674, 708, 725], "frequencies_at_zone_boundary_cm-1": {"A": [20, 20, 20, 20, 49, 49, 64, 64, 64, 64, 68, 68, 90, 90, 99, 99, 105, 105, 105, 105, 119, 119, 119, 119, 133, 133, 147, 147, 147, 147, 154, 154, 154, 154, 165, 165, 193, 193, 193, 193, 209, 209, 245, 245, 252, 252, 252, 252, 260, 260, 287, 287, 287, 287, 291, 291, 334, 334, 334, 334, 354, 354, 367, 367, 367, 367, 394, 394, 417, 417, 417, 417, 419, 419, 419, 419, 428, 428, 428, 428, 431, 431, 431, 431, 436, 436, 436, 436, 445, 445, 514, 514, 514, 514, 545, 545, 545, 545, 560, 560, 560, 560, 576, 576, 587, 587, 591, 591, 591, 591, 615, 615, 653, 653, 666, 666, 673, 673, 725, 725], "M": [44, 44, 70, 71, 76, 84, 86, 86, 87, 89, 90, 93, 95, 98, 104, 104, 105, 107, 110, 112, 114, 118, 124, 127, 137, 144, 154, 156, 157, 165, 169, 172, 189, 196, 198, 202, 208, 214, 215, 225, 235, 240, 243, 248, 249, 250, 250, 256, 263, 275, 281, 285, 289, 303, 313, 321, 324, 326, 331, 336, 350, 353, 370, 374, 378, 386, 386, 392, 401, 406, 408, 419, 420, 420, 423, 424, 425, 427, 432, 432, 432, 433, 433, 435, 438, 440, 447, 449, 453, 463, 465, 470, 497, 498, 514, 515, 542, 544, 557, 560, 561, 564, 569, 577, 584, 589, 592, 599, 601, 606, 609, 621, 637, 646, 649, 650, 662, 673, 680, 692], "L": [44, 44, 71, 71, 82, 82, 87, 87, 89, 89, 90, 90, 98, 98, 104, 104, 104, 104, 110, 110, 116, 116, 127, 127, 138, 138, 155, 155, 160, 160, 177, 177, 191, 191, 194, 194, 212, 212, 224, 224, 236, 236, 238, 238, 258, 258, 260, 260, 264, 264, 286, 286, 287, 287, 322, 322, 326, 326, 330, 330, 359, 359, 368, 368, 368, 368, 390, 390, 415, 415, 419, 419, 420, 420, 422, 422, 426, 426, 429, 429, 429, 429, 434, 434, 437, 437, 449, 449, 459, 459, 468, 468, 497, 497, 514, 514, 543, 543, 558, 558, 563, 563, 571, 571, 590, 590, 592, 592, 604, 604, 614, 614, 644, 644, 647, 647, 667, 667, 687, 687]}, "dispersion_cm-1": {"(ζ, 0, 0)": {"ζ = 0": [0, 0, 0, 32, 32, 53, 53, 53, 58, 74, 74, 75, 85, 97, 98, 98, 98, 101, 109, 113, 113, "…", 667, 671, 674, 708, 725], "ζ = 1/4*": [37, 48, 52, 54, 66, 67, 68, 80, 84, 86, 88, 89, 93, 99, 101, "…", 660, 668, 671, 693, 700], "ζ = 1/2": [44, 44, 70, 71, 76, 84, 85, 86, 87, 89, 90, 93, 95, 98, 104, "…", 650, 662, 673, 680, 692]}, "(ζ, ζ, 0)": {"ζ = 0": [0, 0, 0, 32, 32, 53, 53, 53, 58, 74, 74, 75, 85, 97, 98, 98, 98, 101, 109, 113, 113, "…", 667, 671, 674, 708, 725], "ζ = 1/3*": [43, 43, 70, 71, 83, 83, 83, 83, 85, 85, 98, 98, 106, 106, 108, 108, 109, 109, 112, 113, 117, 117, "…", 628, 628, 639, 648, 648, 663, 663, 679, 679], "ζ = 1/2": [44, 44, 70, 71, 76, 84, 85, 86, 87, 89, 90, 93, 95, 98, 104, "…", 650, 662, 673, 680, 692]}, "(0, 0, ζ)": {"ζ = 0": [0, 0, 0, 32, 32, 53, 53, 58, 65, 74, 74, 74, 87, 97, 98, 98, 98, 101, 113, 113, 115, 115, 120, 120, "…", 667, 671, 674, 719, 725], "ζ = 1/4*": [10, 10, 28, 28, 29, 57, 57, 57, 66, 71, 71, 73, 88, 95, 98, 100, 100, 100, 110, 110, 117, 117, "…", 668, 672, 674, 721, 726], "ζ = 1/2": [20, 20, 20, 20, 49, 49, 64, 64, 64, 64, 68, 68, 91, 91, 99, 99, 105, 105, 105, 105, 119, 119, 119, 119, 133, 133, 147, 147, 147, 147, 154, 154, 154, 154, 165, 165, 193, 193, 193, 193, 209, 209, 245, 245, "…", 615, 615, 653, 653, 666, 666, 673, 673, 725, 725]}}, "density_of_states": {"bin_width_cm-1": 40, "percent_of_modes": [0, 5, 14, 5, 7, 5, 6, 5, 5, 5, 15, 5, 3, 5, 5, 4, 5, 1, 0]}, "mean_frequency_cm-1": 338, "mean_frequency_by_element_cm-1": {"Ba": 101, "Mn": 334, "O": 419}, "debye_temperature_of_the_mean_frequency_K": 649, "widest_gap_cm-1": 0, "zero_point_energy_meV_per_atom": 62.9, "vibrational_free_energy_meV_per_atom": {"50 K": 63, "100 K": 61, "200 K": 50, "298 K": 32, "600 K": -59, "1000 K": -237}, "vibrational_entropy_J_per_K_mol_atoms": {"50 K": 1.8, "100 K": 5.8, "200 K": 14.0, "298 K": 21.0, "600 K": 36.2, "1000 K": 48.4}, "isochoric_heat_capacity_J_per_K_mol_atoms": {"50 K": 3.6, "100 K": 8.3, "200 K": 15.6, "298 K": 19.5, "600 K": 23.3, "1000 K": 24.3}, "isochoric_specific_heat_at_298_K_J_per_g_K": 0.405, "mean_on_site_force_constant_N_per_m": {"Ba": 97, "Mn": 442, "O": 187}, "rms_displacement_along_one_axis_at_298_K_Å": {"Ba": 0.089, "Mn": 0.061, "O": 0.081}, "rms_displacement_along_one_axis_at_0_K_Å": {"Ba": 0.037, "Mn": 0.035, "O": 0.056}, "rms_displacement_by_axis_at_298_K_Å": {"Ba": {"c": 0.111, "perpendicular to c": 0.077}, "Mn": {"c": 0.058, "perpendicular to c": 0.062}, "O": {"c": 0.08, "perpendicular to c": 0.081}}}, "measured": ["Measured on BaMnO3 (15R hexagonal perovskite, R-3m): Debye temperature 358 K (ceramic, calorimetric, relaxation calorimetry).", "Measured on BaMnO3 (P63mc): highest zone-centre phonon 663 cm⁻¹ (polycrystal, 300 K, infrared reflectivity).", "Measured on BaMnO3 (P63mc): highest zone-centre phonon 660 cm⁻¹ (single crystal, 295 K, Raman)."], "structure": {"cell": {"a": 5.682, "c": 18.809}, "sites": [["Ba", "2a", 0, 0, 0], ["Ba", "2b", 0, 0, 0.25], ["Ba", "4f", "1/3", "2/3", 0.1278], ["Mn", "4f", "1/3", "2/3", 0.5531], ["Mn", "4f", "1/3", "2/3", 0.6849], ["O", "6g", 0.5, 0, 0], ["O", "6h", 0.5178, 0.0356, 0.25], ["O", "12k", 0.1866, 0.3732, 0.6205]], "relaxed_in": "r²SCAN+U (U = 1.7 eV on Mn)", "starting_structure": "a measured one from the Crystallography Open Database"}, "ground_state": {"method": "r²SCAN+U", "program": "dft", "energy_above_hull_meV_per_atom": 0, "magnetic_order": "antiferromagnetic"}, "notes_on_the_results": {"notes": ["The optical frequencies at Γ are without the shift of the longitudinal modes, which takes none above the highest.", "The zone's boundary is listed only where a wave doubles the cell. The softest mode there has 56% of its kinetic energy on Ba, 23% on Mn and 21% on O, and moves the atoms mostly perpendicular to c.", "The spectrum has no gap wider than 6 cm⁻¹.", "The forces are those of its calculated antiferromagnetic order at 0 K."]}, "run_times": {"this_property": ["r²SCAN+U single point, 67 runs (spin-polarised): from 36 s (40 atoms, 72 k-points) to 4.4 min (80 atoms, 36 k-points) on 16 vCPUs, summing to 2.7 h.", "PBEsol+U single point (40 atoms, 32 k-points, spin-polarised): 33 s on 4 vCPUs (AMD EPYC).", "PBEsol+U single point (40 atoms, 98 k-points, spin-polarised): 28 s on 16 vCPUs (AMD EPYC).", "PBEsol+U relaxation (40 atoms, 32 k-points, spin-polarised, 6 steps): 21 s on 16 vCPUs (AMD EPYC).", "PBEsol+U single point with band energies, 2 runs (40 atoms, 98 k-points, spin-polarised): 35 s (bands at 12 k-points) and 45 s (bands at 39 k-points) on 16 vCPUs (AMD EPYC).", "PBEsol+U DFPT permittivity and Born charges with their ground state (40 atoms, 50 k-points, further k-points of its own for the field's response, spin-polarised): 1.7 min on 16 vCPUs (AMD EPYC).", "phonopy, phonon spectrum and thermal properties from given force constants (40 atoms): 9 s on 4 vCPUs (AMD EPYC).", "phonopy, phonon density of states from given force constants (40 atoms): 5 s on 4 vCPUs (AMD EPYC).", "phonopy, phonon dispersion from given force constants (40 atoms): 3 s on 4 vCPUs (AMD EPYC).", "Together these used 45 vCPU-hours."]}}